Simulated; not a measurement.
{"formula": "Cs2PdSe8", "space_group": "I4_1/acd", "property": "each d shell's own U and V, and the gap and moments with them", "method": {"name": "linear response for U and V, starting from the crystal as relaxed in r²SCAN+rVV10", "program": "dft", "settings": {"element": "Pd"}, "run_in": "PBEsol+U+V", "as_run": ["The DFT code calculated U and V by linear response in PBEsol, without spin and with no atom moved, and repeated that until they were self-consistent."], "by_quantity": ["band gap: PBEsol with its own U and V"], "in_general": "U, the repulsion within a d shell, and V, that with the ligands' p shells, come from their occupations' response to shifted levels, self-consistently in PBEsol, on the ground state's structure and magnetic order. A U belongs to its functional and orbitals, here the 2+ ions'. Gaps missed measured ones by 0.7 eV on average. A 3d oxide's valence top can be falsely O p, as in LiCoO₂. The DFT code calculates the states, their responses and each U and V. Our own scripts take means, gaps and orbitals' shares from its outputs, and the middle of any V that it gives only as a range.", "caveats": ["U and V are calculated, but the orbitals on which they act were chosen here partly for giving gaps nearer to some measured ones, perhaps including this crystal's."]}, "notes": ["The DFT code calculated U and V by linear response in PBEsol, without spin and with no atom moved, and repeated that until they were self-consistent."], "values": {"mean_U_by_linear_response_in_eV": 7.81, "mean_V_to_the_ligands_by_linear_response_in_eV": 0.59, "band_gap_by_PBEsol+U+V_in_eV": 1.28, "largest_moment_of_an_atom_by_PBEsol+U+V_in_μB": 0, "d_share_of_the_valence-band_top_by_PBEsol+U+V_in_%": 2}, "structure": {"origin_choice": 2, "cell": {"a": 15.015, "c": 12.819}, "sites": [["Cs", "16f", 0.1164, 0.3664, 0.125], ["Pd", "8a", 0, 0.25, 0.375], ["Se", "32g", 0.0295, 0.0902, 0.8856], ["Se", "32g", 0.0953, 0.0031, 0.343]], "relaxed_in": "r²SCAN+rVV10", "starting_structure": "a calculated one from the Materials Project"}, "notes_on_the_results": {"notes": ["U: Pd 7.81 eV. V: Pd–Se 0.59 eV at 2.44 Å.", "Raising the d levels of one Pd atom drives electrons out of its shell at 0.189 per eV with the potential held, and at 0.0780 once the other electrons have responded. U is roughly the difference of those two rates' reciprocals.", "Occupations of the natural d orbitals, out of 1: Pd, 9.09 electrons, 0.98 × 2, 0.95 × 2, 0.69 of each spin.", "Band gap: U and V give 1.28 eV, the same U alone gives 1.25 eV, and plain PBEsol gives 1.11 eV.", "Within 0.3 eV of the k-mesh's band edges, the valence band is 94% Se p, and the conduction band 83% Se p and 17% other orbitals. Here d is counted on the 2+ ions' orbitals, and the other orbitals are all the rest, such as s bands and the other cations' empty shells."]}, "run_times": {"this_calculation": ["PBEsol+U+V self-consistent Hubbard parameters by DFPT with ground states and bands (44 atoms, 1 k-point, 1×1×1 q-mesh): 8.8 min on 60 vCPUs (AMD EPYC)."]}}